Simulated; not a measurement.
{"material": "amorphous Ni₃₄Zr₂₅Ti₂₄P₁₇", "nominal_atomic_percent": {"Ni": 34.0, "P": 17.0, "Ti": 24.0, "Zr": 25.0}, "how_its_cells_were_made": "The learned potential PET-MAD-S 1.6 cooled 6 melts of about 100 atoms (starting temperature 2200 to 2400 K) at 24 to 27 K/ps, with its pressure corrected to DFT's, to 45% of their starting temperature, and then to 300 K in a few ps. VASP, in r²SCAN at one k-point, without spin, then relaxed each glass's atoms and volume at 0 K. So fast a quench leaves more disorder than a real glass has, and the composition may really crystallise or unmix.", "cell": "Number 2 of 6. One cell's values scatter about the glass's.", "atoms_in_the_cell": {"Ni": 35, "P": 18, "Ti": 25, "Zr": 26}, "structure": {"method": "A learned potential's quench, relaxed in r²SCAN by VASP.", "cubic_cell_side_angstrom": 11.659, "positions_angstrom": {"Ni": [[1.47, 2.71, 3.13], [1.96, 0.5, 11.42], [4.89, 10.82, 4.1], [8.88, 7.01, 5.56], [5.75, 9.53, 7.43], [11.47, 4.76, 10.61], [9.58, 7.33, 1.64], [5.58, 2.93, 9.13], [6.99, 3.61, 7.33], [10.25, 6.98, 7.75], [9.9, 5.58, 3.54], [4.52, 7.46, 7.37], [11.09, 5.46, 1.24], [7.0, 1.19, 8.51], [3.12, 1.78, 1.61], [4.89, 9.41, 11.61], [4.13, 0.91, 5.69], [11.09, 0.35, 8.05], [1.08, 10.23, 4.76], [5.21, 8.45, 5.08], [4.95, 4.45, 4.51], [4.48, 0.15, 8.34], [5.31, 7.96, 9.62], [6.73, 1.5, 10.93], [0.28, 7.75, 1.82], [9.32, 1.91, 4.2], [11.64, 0.87, 3.94], [5.11, 6.78, 3.3], [6.37, 3.65, 2.52], [11.08, 5.68, 5.75], [3.25, 9.21, 3.56], [3.31, 6.45, 9.7], [8.26, 5.44, 8.02], [2.81, 7.15, 2.24], [9.85, 0.79, 0.48]], "P": [[7.6, 5.83, 10.18], [8.55, 3.83, 3.35], [2.69, 3.85, 4.62], [11.64, 10.5, 2.83], [8.24, 0.28, 5.25], [1.05, 10.5, 7.12], [9.65, 8.85, 6.48], [1.4, 8.12, 3.71], [3.24, 5.68, 7.61], [0.66, 8.37, 10.64], [5.67, 1.87, 1.32], [3.69, 4.67, 11.15], [8.26, 9.13, 2.34], [6.21, 5.85, 1.69], [3.67, 10.97, 10.54], [11.57, 11.47, 10.69], [8.5, 9.59, 10.12], [0.24, 2.53, 7.73]], "Ti": [[4.45, 7.06, 0.27], [4.37, 11.37, 1.35], [10.56, 11.01, 5.63], [10.79, 3.11, 2.12], [8.94, 4.65, 5.75], [11.17, 3.12, 5.05], [10.39, 8.47, 3.82], [5.45, 5.36, 9.02], [2.51, 11.6, 3.37], [8.97, 0.34, 9.93], [0.93, 6.56, 8.73], [6.15, 10.57, 9.59], [5.51, 9.03, 2.47], [1.34, 4.56, 6.52], [4.34, 2.1, 3.69], [6.6, 0.46, 3.26], [8.42, 10.74, 7.58], [6.08, 4.16, 11.57], [10.66, 4.63, 8.18], [9.37, 11.47, 2.89], [0.42, 0.81, 1.46], [6.12, 0.12, 6.51], [7.73, 6.85, 3.36], [1.57, 3.26, 0.56], [8.22, 2.14, 1.44]], "Zr": [[10.91, 9.52, 8.81], [7.26, 7.87, 0.1], [6.87, 2.7, 5.07], [3.73, 4.64, 2.15], [9.25, 1.95, 7.22], [2.04, 9.58, 0.98], [2.14, 3.84, 9.18], [1.99, 0.6, 8.84], [11.17, 2.38, 10.38], [10.04, 6.85, 10.45], [10.3, 9.67, 0.53], [8.23, 3.31, 9.85], [8.65, 4.99, 0.95], [7.3, 11.07, 0.67], [7.53, 9.44, 4.97], [1.61, 6.23, 0.09], [2.84, 8.96, 9.14], [3.5, 10.08, 6.15], [0.53, 8.01, 6.22], [6.24, 6.12, 5.99], [3.24, 6.57, 5.09], [0.82, 5.51, 3.39], [7.63, 7.91, 8.25], [1.69, 1.39, 5.85], [4.12, 1.98, 10.8], [4.26, 3.25, 6.83]]}}, "density": {"method": "The volume that VASP's r²SCAN gave after the learned potential's quench.", "known_error": "Against 31 measured amorphous metals it was 3% high on average, and its root-mean-square error in a change was 9%.", "g_per_cm3": 6.48}, "resistivity": {"method": "Calculated by the Kubo–Greenwood formula, in r²SCAN without spin, by our plane-wave PAW DFT code, at 500 eV on a shifted 3×3×3 mesh. The formula's delta function is broadened to a half-width of 0.1 eV at 1/e of its height. The conductivity is averaged over the axes. The structure is VASP's relaxed one, with no thermal motion, so the temperature enters only by the Fermi function. Spin–orbit coupling, localisation beyond the cell, and a real sample's impurities, voids and surfaces are left out.", "known_error": "It narrowly missed our bar on 93 measured amorphous metals with under 40% of Mn, Fe and Co. It was about 10% low on average, and the root-mean-square error of the logarithm was 26% (32% among films), against 53% for one constant. By a split made afterwards, the 71 that are based on transition metals give 21% against 28%, with 83% of clearly different pairs in the right order, where our bar is 85%. All ten that measure over 300 µΩ cm came out at 0.4 to 0.7 of that. Only one of the 93 held nitrogen, and none was a boride or phosphide of an early transition metal.", "at_300_k_microohm_cm": 213.0, "at_other_broadenings_microohm_cm": {"0.05 eV": 212.0, "0.2 eV": 204.0, "0.4 eV": 194.0}, "notes_on_the_results": {"cautions": ["The ten checked alloys that were calculated at over 200 µΩ cm came out at 0.5 to 1.4 of their measured values, and mostly too low."]}}, "density_of_states": {"method": "Our sums over the same levels, in r²SCAN without spin, by our plane-wave PAW DFT code, each broadened by exp(−x²/s²) with s = 0.15 eV, and counting both spins.", "known_error": "It wasn't checked against measurements. A measured Sommerfeld coefficient is larger than the bare one, by the electrons' coupling to vibrations and spins.", "at_the_fermi_level_per_ev_and_atom": 0.77}, "run_times": ["r²SCAN ground state and Kubo–Greenwood sums in our DFT code (104 atoms): 328 s on 16 vCPUs (AMD EPYC)."]}